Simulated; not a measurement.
{"formula": "ScTaMn4", "space_group": "R3m", "property": "relaxed structure and formation energy", "method": {"name": "r²SCAN", "program": "dft", "known_error": "On magnetic metals in our tests, it missed measured formation enthalpies by 0.08 eV per atom and volumes by 2% on average. Its competing phases and elements may have used any of our builds. Put on one zero, their energies agreed within 0.13 meV per atom in nine of ten, but about one magnetic run in fifty ended in another state."}, "notes": ["A learned potential took the relaxation's first steps, and DFT finished it. No distortion of lower symmetry was looked for, except any that an order of spins or orbitals brings, so the crystal may be unstable against one.", "The values with spin–orbit coupling rest on a further run, with no atom moved and the spins started along c. All the others leave it out.", "The hull is built from a list of measured and predicted phases of these elements, in the same method. Most of those were relaxed by a learned potential and then loosely by DFT, which in a few left the potential's cell as it was.", "In our tests the cohesive energies of 22 transition metals missed by 0.4 eV per atom on average, and a compound carries its elements' errors in proportion.", "The states at the Fermi level are averaged over about 0.1 eV.", "A label such as Mn1 counts that element's sites, in the structure's order.", "The formation energy is relative to hcp Sc (ferromagnetic in r²SCAN, unlike the real metal; the moments lower that metal by about 40 meV per Sc atom), bcc Ta and antiferromagnetic δ-Mn (lower in r²SCAN than its usual form).", "The magnetic orders were compared without spin–orbit coupling, which is strong on Ta, and can change which is lowest.", "r²SCAN can give a metal moments that are too large, or that the real one lacks, and can choose the wrong order."], "structure": {"cell": {"a": 5.105, "c": 11.855}, "sites": [["Sc", "3a", 0, 0, 0], ["Ta", "3a", 0, 0, 0.2503], ["Mn", "3a", 0, 0, 0.6268], ["Mn", "9b", 0.1664, 0.8336, 0.4607]], "relaxed_in": "r²SCAN", "before_relaxation": {"source": "a calculated one from the Alexandria database", "space_group": "F-43m", "cell": {"a": 6.877}, "sites": [["Sc", "4a", 0, 0, 0], ["Ta", "4c", 0.25, 0.25, 0.25], ["Mn", "16e", 0.6249, 0.6249, 0.6249]]}}, "values": {"formation_energy_eV_per_atom": -0.035, "energy_above_hull_meV_per_atom": 83, "cohesive_energy_eV_per_atom": 4.18, "band_gap_eV": 0.0, "states_at_fermi_level_per_eV_per_atom": 0.55, "unenhanced_sommerfeld_coefficient_mJ_per_K2_per_mol_of_atoms": 1.29, "density_g_per_cm3": 8.3, "volume_Å3_per_atom": 14.86, "magnetic_order": "ferrimagnetic", "kind_of_order_is_decided_in_this_method": true, "net_moment_μB_per_formula_unit": 4.15, "formation_energy_with_spin_orbit_eV_per_atom": -0.037, "band_gap_with_spin_orbit_eV": 0.0, "states_at_fermi_level_with_spin_orbit_per_eV_per_atom": 0.56, "dimensions_of_bonding": 3, "is_polar": true, "nearest_neighbours_Å": {"Mn–Mn": 2.46, "Sc–Mn": 2.85, "Ta–Mn": 2.9}, "neighbours": {"Sc": "12 Mn (3 at 2.85, 6 at 2.97 and 3 at 2.99 Å) and 4 Ta (1 at 2.97 and 3 at 3.11 Å)", "Ta": "12 Mn (3 at 2.90, 6 at 2.94 and 3 at 2.99 Å) and 4 Sc (1 at 2.97 and 3 at 3.11 Å)", "Mn1": "6 Mn (3 at 2.46 and 3 at 2.47 Å), 3 Sc at 2.99 Å and 3 Ta at 2.99 Å [icosahedron]", "Mn2": "6 Mn at 2.46 to 2.56 Å, 3 Sc (1 at 2.85 and 2 at 2.97 Å) and 3 Ta (1 at 2.90 and 2 at 2.94 Å) [icosahedron]"}, "lowest_mixture_of_other_formulas": [{"formula": "Sc6Mn23", "space_group": "Fm-3m", "share_of_atoms": 0.439, "formation_energy_eV_per_atom": -0.098, "structure_is_by_analogy": true}, {"formula": "TaMn", "space_group": "Pm-3m", "share_of_atoms": 0.333, "formation_energy_eV_per_atom": -0.131, "structure_is_by_analogy": true}, {"formula": "ScMn2", "space_group": "Fd-3m", "share_of_atoms": 0.227, "formation_energy_eV_per_atom": -0.138, "structure_is_by_analogy": true}], "energy_above_that_mixture_meV_per_atom": 83}, "notes_on_the_results": {"notes": ["The crystal's relaxation began in space group F-43m with 6 atoms in the primitive cell, and didn't keep that symmetry.", "No other structure of this formula was found to lie lower."]}, "run_times": {"relaxation_and_ground_state": ["The learned potential PET-OMat, first guess at the structure, which DFT may not use (6 atoms): 7 s on 4 vCPUs (AMD EPYC).", "r²SCAN single point, 3 runs (6 atoms, spin-polarised): from 11 s (5×5×5 k-mesh) to 24 s (8×8×8 k-mesh, light settings) on 4 vCPUs (AMD EPYC), summing to 53 s.", "r²SCAN relaxation (6 atoms, 8×8×8 k-mesh, spin-polarised, 6 steps): 15 s on 4 vCPUs (AMD EPYC).", "r²SCAN relaxation, 5 runs (spin-polarised): from 15 s (6 atoms, 8×8×8 k-mesh, 7 steps) to 58 s (12 atoms, 256 k-points, 7 steps) on 16 vCPUs (AMD EPYC), summing to 2.4 min.", "r²SCAN single point, 24 runs: from 6 s (6 atoms, 8×8×8 k-mesh, light settings) to 37 s (6 atoms, 10×10×10 k-mesh, spin-polarised) on 4 vCPUs (AMD EPYC), summing to 8.0 min.", "r²SCAN single point, 5 runs (12 atoms, spin-polarised): from 11 s (256 k-points, light settings) to 18 s (500 k-points) on 16 vCPUs (AMD EPYC), summing to 75 s.", "r²SCAN single point with band energies (6 atoms, 10×10×10 k-mesh, bands at 247 k-points, spin-polarised): 19 s on 16 vCPUs (AMD EPYC).", "r²SCAN single point with density of states (6 atoms, 6×6×6 k-mesh, 12×12×12 k-mesh for the density of states, spin-polarised): 28 s on 4 vCPUs (AMD EPYC).", "r²SCAN+SOC single point with density of states (6 atoms, 6×6×6 k-mesh, 12×12×12 k-mesh for the density of states): 28 s on 16 vCPUs (AMD EPYC).", "Together these used 1.8 vCPU-hours."]}}